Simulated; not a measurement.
{"formula": "CuAl2", "space_group": "I4/mcm", "property": "relaxed structure and ground state", "method": {"name": "vdW-DF2", "program": "VASP 6.6.1", "in_general": "The crystal is relaxed with density functional theory in VASP, a plane-wave PAW code, using vdW-DF2, a nonlocal van der Waals functional, with spin. DFT starts from a learned potential's guess (PET-MAD or PET-OMat) where that lies near the starting structure, and from the starting structure too where the guess goes far. A few collinear magnetic orders are tried wherever a moment survives, and the relaxation keeps the starting symmetry unless such an order lowers it. All this is at 0 K, for perfectly ordered crystals, without zero-point energy, spin–orbit coupling or a Hubbard U. VASP gives the energies, forces and stresses, and our own optimiser moves the atoms and the cell, with the stress corrected for the finite cutoff."}, "structure": {"cell": {"a": 6.194, "c": 4.952}, "sites": [["Cu", "4a", 0, 0, 0.25], ["Al", "8h", 0.1556, 0.6556, 0]], "relaxed_in": "vdW-DF2", "starting_structure": "a measured one from the Crystallography Open Database", "before_relaxation": {"space_group": "I4/mcm", "cell": {"a": 6.067, "c": 4.877}, "sites": [["Cu", "4a", 0, 0, 0.25], ["Al", "8h", 0.1581, 0.6581, 0]]}}, "values": {"volume_Å3_per_atom": 15.83, "density_g_per_cm3": 4.11, "formation_energy_eV_per_atom": -0.134, "band_gap_eV": 0.0, "magnetic_order": "none"}, "measured": ["Measured at an unlisted temperature: a = 6.067 Å and c = 4.877 Å (Meetsma et al., Journal of Solid State Chemistry, 1989; COD 9012196). The relaxed volume is 5.8% larger. In the measured cell, the relaxed fractional coordinates put every atom within 0.03 Å of its measured place."], "notes_on_the_results": {"notes": ["Relaxed CuAl₂: space group I4/mcm, 6 atoms in the primitive cell, 15.83 Å³ per atom, 4.11 g/cm³", "Neighbours: Cu has 2 Cu at 2.48 Å and 8 Al at 2.65 Å. Al has 4 Cu at 2.65 Å and 7 Al (1 at 2.73, 2 at 2.98 and 4 at 3.14 Å).", "Formation energy: −0.134 eV per atom, from fcc Cu (space group Fm-3m) and fcc Al (space group Fm-3m).", "Magnetism: no moments. No lower state came from starting with parallel spins.", "Band gap (vdW-DF2): none, so it is a metal. The density of states at the Fermi level, averaged over about 0.1 eV, is 0.35 per eV per atom."]}, "run_times": {"this_calculation": ["VASP, vdW-DF2 single point, 4 runs (6 atoms): from 13 s (256 k-points, light settings) to 30 s (8×8×8 k-mesh) on 16 vCPUs (AMD EPYC), summing to 84 s.", "The learned potential PET-OMat, finite-difference Hessian to precondition DFT's relaxation, 2 runs (6 atoms): 12 to 18 s each on 4 vCPUs (AMD EPYC).", "VASP, vdW-DF2 relaxation, 2 runs (6 atoms): 86 s (192 k-points, 5 steps) and 2.1 min (8×8×8 k-mesh, 4 steps) on 16 vCPUs (AMD EPYC).", "VASP, vdW-DF2 single point with band energies (6 atoms, 8×8×8 k-mesh, bands at 146 k-points): 48 s on 16 vCPUs (AMD EPYC).", "Together these used 93 vCPU-minutes."]}}